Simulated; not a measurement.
{"material": "amorphous Si₇₀B₂₅Zr₅ oxide", "nominal_atomic_percent": {"B": 8.7, "O": 65.22, "Si": 24.35, "Zr": 1.74}, "how_its_cells_were_made": "The learned potential PET-MAD-S 1.6 cooled 6 melts of about 99 atoms (starting temperature 4400 to 4500 K) at 120 K/ps, with its pressure corrected to DFT's, to 45% of their starting temperature, and then to 300 K in a few ps. VASP, in r²SCAN+rVV10 without spin, then relaxed each glass's atoms and volume at 0 K. Springs kept the hot anions from pairing. So fast a quench leaves more disorder than a real glass has, and the composition may really crystallise or unmix.", "cell": "Number 2 of 6. One cell's values scatter about the glass's.", "atoms_in_the_cell": {"B": 10, "O": 67, "Si": 25, "Zr": 1}, "structure": {"method": "A learned potential's quench, last relaxed in r²SCAN+rVV10 by our DFT code.", "cubic_cell_side_angstrom": 11.319, "positions_angstrom": {"B": [[2.01, 8.12, 4.51], [5.35, 5.27, 9.38], [9.91, 4.27, 1.73], [9.43, 11.17, 3.43], [2.57, 10.3, 5.45], [5.66, 11.13, 4.67], [2.98, 3.95, 8.15], [7.12, 3.75, 8.38], [6.73, 8.95, 4.44], [11.23, 7.63, 3.59]], "O": [[10.73, 2.66, 7.41], [11.11, 0.33, 6.31], [0.63, 6.53, 6.7], [6.95, 7.73, 5.04], [9.77, 7.87, 0.87], [2.4, 6.89, 4.09], [4.67, 11.13, 3.73], [9.71, 4.59, 5.93], [6.7, 8.1, 8.18], [3.1, 2.83, 0.25], [8.76, 9.55, 8.86], [1.61, 0.61, 11.25], [5.08, 1.74, 10.24], [5.89, 4.77, 1.73], [3.39, 4.63, 4.83], [7.86, 11.18, 6.96], [9.12, 7.28, 7.54], [7.24, 0.36, 9.47], [0.89, 0.76, 8.7], [7.45, 5.48, 3.72], [4.04, 4.11, 7.29], [4.66, 6.95, 0.81], [4.44, 9.46, 1.57], [0.82, 9.67, 9.99], [6.44, 2.57, 8.21], [7.58, 9.2, 0.6], [1.98, 4.88, 8.28], [3.28, 6.52, 6.73], [1.57, 2.1, 2.16], [4.32, 8.98, 7.99], [10.59, 5.3, 1.11], [0.42, 7.34, 2.35], [6.32, 11.24, 1.73], [7.55, 6.64, 1.27], [5.65, 5.59, 5.77], [3.07, 10.82, 6.61], [8.5, 2.24, 5.94], [3.29, 5.23, 2.25], [8.25, 7.32, 10.12], [0.59, 7.11, 11.0], [5.28, 8.76, 10.39], [1.86, 7.53, 8.79], [0.46, 2.14, 4.49], [5.12, 0.28, 7.98], [10.11, 7.1, 4.13], [1.16, 4.48, 3.51], [8.56, 0.07, 4.45], [4.66, 4.44, 10.21], [4.82, 6.52, 9.13], [9.69, 0.62, 8.61], [2.78, 8.46, 11.13], [3.05, 10.84, 9.31], [10.76, 11.24, 3.63], [6.25, 0.95, 5.14], [8.44, 3.82, 8.06], [1.79, 11.11, 4.67], [0.68, 8.46, 4.39], [10.54, 3.25, 2.37], [6.1, 9.92, 5.15], [7.16, 9.14, 3.16], [8.94, 10.81, 2.2], [5.17, 6.68, 3.38], [3.02, 2.86, 8.97], [2.86, 9.01, 5.09], [8.54, 4.21, 1.68], [6.54, 4.91, 8.81], [3.7, 0.65, 1.51]], "Si": [[4.11, 5.25, 6.14], [3.9, 10.54, 7.96], [6.31, 6.36, 4.49], [4.76, 10.96, 2.12], [4.74, 5.89, 2.0], [0.38, 0.55, 4.8], [9.35, 3.3, 6.83], [8.26, 7.76, 0.36], [7.5, 10.13, 1.91], [7.8, 0.81, 5.66], [10.97, 1.09, 7.75], [4.0, 2.96, 10.26], [1.55, 11.13, 9.84], [7.4, 5.25, 2.09], [4.3, 8.44, 0.33], [5.28, 8.07, 8.91], [8.24, 8.03, 8.66], [11.0, 6.86, 0.99], [0.63, 3.0, 3.12], [1.49, 8.2, 10.22], [1.93, 6.39, 7.65], [2.47, 1.53, 0.96], [2.52, 5.34, 3.67], [5.96, 1.23, 8.98], [8.37, 11.06, 8.49]], "Zr": [[10.12, 6.48, 6.05]]}}, "density": {"method": "The volume that VASP's r²SCAN+rVV10 gave after the learned potential's quench.", "known_error": "It was 4% from the measured density (root mean square) in 45 oxide glasses and dense films.", "g_per_cm3": 2.26}, "thermal_conductivity": {"method": "Calculated by the harmonic theory of Allen and Feldman, in r²SCAN+rVV10 without spin, by our plane-wave PAW DFT code. That relaxed the cell's atoms again at its volume, to 0.003 eV/Å, and found its force constants by perturbation theory, at 500 eV and Γ. They were interpolated to 4×4×4 wavevectors, with the long-ranged forces of the Born charges. A mode's diffusivity sums its couplings to the others by the heat flux, and we gave that sum's delta function a Gaussian's standard deviation of 1.6 meV, which is four spacings of the lower half of the modes. The modes have Bose–Einstein statistics, and the structure is frozen at every temperature. Anharmonicity, the long free paths of sound waves, any electrons' heat and a film's interfaces are left out.", "known_error": "It usually reads low, and it failed its check on films. For about 55 bulk oxide glasses at room temperature, it gave a median 0.8 of the measured value, and 0.65 to 1.1 for eight in ten. About a quarter of those were measured as diffusivities, which we multiplied by our own heat capacities. For 19 oxide and nitride films the median was 0.8 too, but that range was 0.5 to 1.6, and it predicted the changes between one laboratory's films no better than assuming none. In–Zn and In–Ga–Zn oxides read 0.45 to 0.75, and no oxide of Hf or Zr could be checked. Other temperatures are nearly unchecked, and the cold values can be much lower still, as Si₃N₄'s was at 100 K.", "at_300_k_w_per_m_k": 0.831, "along_x_y_and_z_at_300_k_w_per_m_k": [0.884, 0.831, 0.78], "by_temperature_w_per_m_k": {"100 K": 0.423, "150 K": 0.581, "200 K": 0.691, "250 K": 0.771, "300 K": 0.831, "400 K": 0.917, "500 K": 0.973, "600 K": 1.01}}, "dielectric_response": {"method": "Perturbation theory in r²SCAN+rVV10 by our DFT code, on a shifted 2×2×2 mesh, with the ions' part from the harmonic modes at Γ. One soft mode can dominate that part in a cell.", "known_error": "These weren't themselves checked against measurements. In 356 oxide cells both constants were a median 2% above those of a method in VASP, whose static constant erred by about 25% against measured oxides. That one was 1.6 to 1.8 times too high for five of nine films with much La or Zr, and only 0.4 to 0.6 of the four highest measured constants, those of Nb₂O₅, SrTa₂O₆, LaLuO₃ and a bismuth borate.", "electronic_dielectric_constant": 2.21, "static_dielectric_constant": 3.92, "mean_born_charges_e": {"B": 2.21, "O": -1.61, "Si": 3.27, "Zr": 4.05}}, "run_times": ["r²SCAN+rVV10 relaxation, perturbation theory with a field and Allen–Feldman sums in our DFT code (103 atoms): 428 s on 16 vCPUs (AMD EPYC)."]}